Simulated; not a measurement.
{"formula": "SrBi2Nb2O9", "space_group": "Cmc2_1", "property": "surface energy and band edges", "of": {"face": "(1 1 0)", "termination": "O, with Bi at 0.12 Å, O at 0.27 Å and NbO at 0.56 Å beneath it as cut"}, "method": {"name": "r²SCAN on a slab, with HSE06 for the band edges that are marked so", "program": "dft", "known_error": "In our tests on ten faces, ionisation energies were on average 0.4 eV off in HSE06 and 0.8 in r²SCAN, and up to 1.1 and 1.7 too low (MgO), and seven faces' affinities 0.3 and 0.4 eV off on average, and up to 0.9 and 1.2; the surface energy is untested."}, "notes": ["The band edges are the crystal's own, and leave out the face's states in the gap.", "The slab is bare and stoichiometric. A learned potential (PET-OMat) chose its cut and starting positions, from which r²SCAN relaxed it, with its middle held. A reconstruction may have been missed."], "caution": "Some of these results are doubtful; see the notes after them.", "structure": {"cell": {"a": 24.981, "b": 5.573, "c": 5.591}, "sites": [["Sr", "4a", 0, 0.25, 0], ["Bi", "8b", 0.1998, 0.2188, 0.078], ["Nb", "8b", 0.0835, 0.2504, 0.4966], ["O", "4a", 0, 0.297, 0.4636], ["O", "8b", 0.0675, 0.0188, 0.7378], ["O", "8b", 0.0847, 0.4754, 0.1987], ["O", "8b", 0.1567, 0.1833, 0.4613], ["O", "8b", 0.2501, 0.479, 0.2829]], "relaxed_in": "r²SCAN", "starting_structure": "a calculated one from the Materials Project", "slab": {"atoms": 84, "thickness_A": 16.3, "surface_cell": {"a": 5.59, "b": 12.8, "gamma": 90.0}}}, "values": {"surface_energy_J_per_m2": 1.01, "ionisation_energy_eV": 6.78, "electron_affinity_eV": 3.96, "ionisation_energy_hse06_eV": 7.36, "electron_affinity_hse06_eV": 3.72, "gap_at_face_eV": 2.05, "filled_surface_states_above_valence_top_eV": 0.63, "empty_surface_states_below_conduction_bottom_eV": 0.14, "tensile_surface_stress_averaged_over_directions_N_per_m": -0.7, "outer_atoms_move_out_from_slab_middle_A": {"O": -0.17}}, "ground_state": {"method": "r²SCAN", "program": "dft", "energy_above_hull_meV_per_atom": 0, "magnetic_order": "none"}, "notes_on_the_results": {"notes": ["Relaxing moves O atoms by up to 1.6 Å, so the values are of a face that has rearranged, and may no longer end as it was cut.", "The surface energy isn't converged with thickness: a thinner slab gives 0.91 J/m².", "The surface stress isn't converged with thickness: a thinner slab gives -0.4 N/m.", "The cut breaks 8.4 Sr–O (2.53 to 3.11 Å), 5.6 Bi–O (2.23 to 2.67 Å) and 5.6 Nb–O (1.90 to 2.08 Å) bonds per nm², for the two new faces together.", "The values leave out spin–orbit coupling, which takes the crystal's gap from 2.82 to 2.84 eV, and can move both band edges.", "Another cut of this face gives 0.99 J/m².", "The remaining notes are on the crystal's structure and ground state.", "Without spin–orbit coupling, a wide gap in r²SCAN of an oxide of Bi is typically within about 10% of the measured edge of absorption."]}, "run_times": {"this_property": ["The learned potential PET-OMat, first guess at the structure, which DFT may not use (28 atoms): 8 s on 4 vCPUs (Intel Xeon).", "The learned potential PET-OMat, screening and relaxations of candidate slabs, 4 runs: from 2.3 min (at most 128 atoms, 1 face) to 8.3 min (at most 128 atoms, 13 faces) on 16 vCPUs, summing to 18 min.", "r²SCAN relaxation in a fixed cell (56 atoms, 6 k-points, cell with vacuum, 10 steps): 5 s on one H100 GPU.", "r²SCAN relaxation in a fixed cell (56 atoms, 6 k-points, cell with vacuum, 10 steps): 83 s on 16 vCPUs (AMD EPYC).", "r²SCAN single point, 3 runs: from 80 s (28 atoms, 40 k-points) to 2.3 min (56 atoms, 8 k-points, cell with vacuum) on 4 vCPUs (Intel Xeon), summing to 4.9 min.", "r²SCAN relaxation in a fixed cell, 6 runs (cell with vacuum): from 16 s (28 atoms, 9 k-points, 6 steps) to 3.5 min (140 atoms, 6 k-points, 13 steps) on 16 vCPUs (AMD EPYC), summing to 7.9 min.", "r²SCAN single point, 5 runs (cell with vacuum): from 25 s (56 atoms, 16 k-points) to 73 s (140 atoms, 8 k-points) on 16 vCPUs (AMD EPYC), summing to 3.8 min.", "r²SCAN single point, 6 runs: from 21 s (28 atoms, 9 k-points, cell with vacuum) to 36 s (56 atoms, 3 k-points, cell with vacuum) on 4 vCPUs (AMD EPYC), summing to 3.0 min.", "r²SCAN single point with band energies, 4 runs (cell with vacuum): from 61 s (56 atoms, 16 k-points, bands at 28 k-points) to 5.0 min (140 atoms, 8 k-points, bands at 18 k-points) on 16 vCPUs (AMD EPYC), summing to 9.4 min.", "r²SCAN single point with band energies (28 atoms, 36 k-points, bands at 1 k-point): 23 s on 4 vCPUs (AMD EPYC).", "HSE06 single point (28 atoms, 36 k-points): 54 s on 16 vCPUs (AMD EPYC).", "HSE06 single point with band energies (28 atoms, 36 k-points, bands at 1 k-point): 72 s on 16 vCPUs (AMD EPYC).", "HSE06 single point, 3 runs (cell with vacuum): from 54 s (28 atoms, 9 k-points) to 98 s (56 atoms, 3 k-points) on 16 vCPUs, summing to 4.0 min.", "Together these used 13 vCPU-hours and 5 s of an H100.", "These runs were for 4 cuts of its faces together."]}}